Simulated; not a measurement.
{"formula": "PdCu2Ag", "space_group": "Fm-3m", "property": "Bader charges", "method": {"name": "r²SCAN, with Bader's analysis of the density", "program": "our DFT code", "known_error": "In our tests on over 100 crystals, our DFT code's and VASP's mean charges of an element differed by 0.01 e in the median, and by about 0.3 e at most, in perchlorates, where our DFT code's match a calculation with all the electrons."}, "notes": ["A Bader charge is not an oxidation state: in a salt it's usually smaller, and in an alloy it also counts how the atoms share the space.", "Our own script averages the atoms' charges, and gives any maximum of the density on a bond between two like atoms of a non-metal or metalloid to those atoms.", "Electrons between the atoms, as in an electride, count as an atom's unless the density has a maximum there."], "values": {"mean_charges_e": {"Pd": -0.34, "Cu": 0.19, "Ag": -0.05}, "mean_basin_volumes_Å3": {"Pd": 16.4, "Cu": 11.5, "Ag": 15.5}}, "structure": {"cell": {"a": 6.035}, "sites": [["Pd", "4a", 0, 0, 0], ["Cu", "8c", 0.25, 0.25, 0.25], ["Ag", "4b", 0.5, 0.5, 0.5]], "relaxed_in": "r²SCAN", "starting_structure": "a calculated one from the Alexandria database"}, "ground_state": {"method": "r²SCAN", "program": "our DFT code", "energy_above_hull_meV_per_atom": 64, "magnetic_order": "none"}, "run_times": {"this_property": ["Our DFT code, r²SCAN single point with Bader charges (4 atoms, 16×16×16 k-mesh): 12 s on 4 vCPUs (Intel Xeon)."]}}